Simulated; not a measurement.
{"formula": "Pd12Ag5Au", "space_group": "C2/m", "property": "electric field gradients and quadrupole couplings", "method": {"name": "r²SCAN", "program": "our DFT code", "known_error": "In our tests on 74 crystals, 83 quadrupole couplings of various elements lay typically 10% from the measured ones, and within 25% four times in five, though small ones can be far off."}, "notes": ["The gradients are for atoms at rest. Vzz is the tensor's principal value of largest size. A coupling is the size of eQVzz/h, for the isotope's tabulated quadrupole moment Q (Stone, IAEA, INDC(NDS)-0833, 2021). A site's number counts its element's sites in the structure's order. The gradients are calculated with harder PAW data than usual, which can change the gradients at elements other than Au by about a tenth.", "Spin–orbit coupling is left out, which can move the gradients at and beside Au. In our tests it moved some heavy elements' by next to nothing, and Bi's in Bi₂Se₃ by over half."], "caution": "Some of these results are doubtful; see the notes after them.", "values": {"sites": {"Pd1": {"Vzz_1e21_V_per_m2": 2.29, "asymmetry": 0.27, "isotope": "105Pd", "quadrupole_coupling_size_MHz": 36.6, "highest_NQR_line_MHz": 10.8}, "Pd2": {"Vzz_1e21_V_per_m2": 2.43, "asymmetry": 0.65, "isotope": "105Pd", "quadrupole_coupling_size_MHz": 38.8, "highest_NQR_line_MHz": 10.9}, "Pd3": {"Vzz_1e21_V_per_m2": 2.51, "asymmetry": 0.74, "isotope": "105Pd", "quadrupole_coupling_size_MHz": 40.1, "highest_NQR_line_MHz": 11.1}, "Pd4": {"Vzz_1e21_V_per_m2": 2.34, "asymmetry": 0.39, "isotope": "105Pd", "quadrupole_coupling_size_MHz": 37.4, "highest_NQR_line_MHz": 10.9}, "Ag1": {"Vzz_1e21_V_per_m2": 1.29, "asymmetry": 0.38}, "Ag2": {"Vzz_1e21_V_per_m2": 1.24, "asymmetry": 0.5}, "Ag3": {"Vzz_1e21_V_per_m2": null}}}, "structure": {"cell": {"a": 14.477, "b": 8.399, "c": 4.892, "beta": 108.53}, "sites": [["Pd", "4g", 0, 0.3322, 0], ["Pd", "4h", 0, 0.1676, 0.5], ["Pd", "8j", 0.1667, 0.1672, 0.3328], ["Pd", "8j", 0.167, 0.3321, 0.833], ["Ag", "2a", 0, 0, 0], ["Ag", "4i", 0.1665, 0, 0.8329], ["Ag", "4i", 0.3327, 0, 0.6671], ["Au", "2d", 0, 0.5, 0.5]], "relaxed_in": "r²SCAN", "starting_structure": "a calculated one from the Alexandria database"}, "ground_state": {"method": "r²SCAN", "program": "our DFT code", "energy_above_hull_meV_per_atom": 19, "magnetic_order": "none"}, "notes_on_the_results": {"notes": ["In 10²¹ V/m², Vzz comes out as −0.46 (asymmetry 0.29) at Ag3. That isn't given as a value, since it changes much with the k-points.", "At Au, a coarser mesh of k-points changes the gradient by 24%.", "By Löwdin's projections, Au's d orbitals hold 9.72 electrons, and dxy + dx²−y² − (dxz + dyz)/2 − dz² is −0.01, with z along the axis of Vzz. These counts move charge from anions to cations, so they compare only between sites with like neighbours, and to about 0.03 electron. A positive imbalance makes Vzz more positive, but uneven p orbitals, which aren't counted, often outweigh it.", "The gradient at Pd1, Pd2, Pd3 and Pd4 is what is left of large parts that cancel. In our repeats of gradients over 0.3 × 10²¹ V/m² that passed our other checks, our DFT code's and VASP's sizes differed by over a quarter at 3 of 36 sites of Pd and 12 of 55 of Pt.", "At Pd1, Pd2, Pd3, Pd4, Ag1 and Ag2, a coarser mesh of k-points may change the gradient by up to a quarter, or by 0.04 × 10²¹ V/m² where it is small."]}, "run_times": {"this_property": ["Our DFT code, r²SCAN single point with electric field gradients, 2 runs (18 atoms, 800 eV cutoff): 2.0 min (324 k-points) and 2.2 min (704 k-points) on 16 vCPUs.", "Our DFT code, r²SCAN single point (18 atoms, 768 k-points): 2.2 min on 16 vCPUs (Intel Xeon).", "Together these used 1.7 vCPU-hours."]}}